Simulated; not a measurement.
{"formula": "SrAu2Sn2", "space_group": "P4/nmm", "property": "surface energy and work function", "of": {"face": "(1 1 2)", "termination": "AuSn, with Sr2Au2Sn2 at 0.68 Å beneath it as cut"}, "method": {"name": "r²SCAN on a slab", "program": "dft", "known_error": "In our r²SCAN tests, work functions were 0.2 eV too low on average and up to 0.7 (37 faces of 16 crystals), and five elements' mean surface energies within 21% of measurement; compounds' are untested."}, "notes": ["The surface stress is rough: in our test on one face of a metal, it went from 0.8 to 1.9 N/m with the mesh and the thickness.", "The cut breaks 9.1 Au–Sn (2.76 to 2.81 Å), 9.1 Sr–Au (3.58 to 3.63 Å), 9.1 Sr–Sn (3.57 to 3.79 Å), 2.3 Au–Au (3.34 Å) and 2.3 Sn–Sn (3.34 Å) bonds per nm², for the two new faces together.", "The slab is bare and stoichiometric. A learned potential (PET-OMat) chose its cut and starting positions, from which r²SCAN relaxed it. A reconstruction may have been missed, and no other thickness was tried.", "The values leave out spin–orbit coupling."], "structure": {"origin_choice": 2, "cell": {"a": 4.723, "c": 11.295}, "sites": [["Sr", "2c", 0.25, 0.25, 0.2379], ["Au", "2a", 0.75, 0.25, 0], ["Au", "2c", 0.25, 0.25, 0.6355], ["Sn", "2b", 0.75, 0.25, 0.5], ["Sn", "2c", 0.25, 0.25, 0.8729]], "relaxed_in": "r²SCAN", "starting_structure": "a calculated one from the Materials Project", "slab": {"atoms": 40, "thickness_A": 11.5, "surface_cell": {"a": 6.68, "b": 13.12, "gamma": 90.0}}}, "values": {"surface_energy_J_per_m2": 0.6, "work_function_eV": 3.87, "tensile_surface_stress_averaged_over_directions_N_per_m": 0.4, "outer_atoms_move_out_from_slab_middle_A": {"Au": -0.57, "Sn": 0.41}}, "ground_state": {"method": "r²SCAN", "program": "dft", "energy_above_hull_meV_per_atom": 0, "magnetic_order": "none"}, "run_times": {"this_property": ["The learned potential PET-OMat, first guess at the structure, which DFT may not use (10 atoms): 9 s on 4 vCPUs (AMD EPYC).", "The learned potential PET-OMat, screening and relaxations of candidate slabs, 3 runs (at most 112 atoms): from 57 s (1 face) to 8.0 min (13 faces) on 16 vCPUs, summing to 10 min.", "r²SCAN relaxation in a fixed cell, 5 runs (cell with vacuum): from 22 s (10 atoms, 64 k-points, 4 steps) to 2.0 min (40 atoms, 18 k-points, 10 steps) on 16 vCPUs (AMD EPYC), summing to 4.8 min.", "r²SCAN single point, 6 runs: from 18 s (10 atoms, 840 k-points) to 80 s (40 atoms, 45 k-points, cell with vacuum) on 16 vCPUs (AMD EPYC), summing to 4.3 min.", "r²SCAN single point, 3 runs: from 30 s (10 atoms, 144 k-points, cell with vacuum) to 59 s (10 atoms, 864 k-points) on 4 vCPUs, summing to 2.2 min.", "Together these used 5.3 vCPU-hours.", "These runs were for 5 cuts of its faces together."]}}